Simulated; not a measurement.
{"formula": "NaMgH3", "space_group": "Pnma", "property": "Bader charges", "method": {"name": "r²SCAN, with Bader's analysis of the density", "program": "our DFT code", "known_error": "In our tests on over 100 crystals, our DFT code's and VASP's mean charges of an element differed by 0.01 e in the median, and by about 0.3 e at most, in perchlorates, where our DFT code's match a calculation with all the electrons."}, "notes": ["A Bader charge is not an oxidation state: in a salt it's usually smaller, and in an alloy it also counts how the atoms share the space.", "Our own script averages the atoms' charges, and gives any maximum of the density on a bond between two like atoms of a non-metal or metalloid to those atoms.", "The remaining notes are on the crystal's structure and ground state.", "The gap in r²SCAN is typically 20 to 30% too narrow, by our tests."], "structure": {"cell": {"a": 5.415, "b": 7.604, "c": 5.333}, "sites": [["Na", "4c", 0.0317, 0.25, 0.5061], ["Mg", "4a", 0, 0, 0], ["H", "4c", -0.0245, 0.25, 0.08], ["H", "8d", 0.2075, 0.5418, 0.2938]], "relaxed_in": "r²SCAN", "starting_structure": "a measured one from the Crystallography Open Database"}, "values": {"mean_charges_e": {"Na": 0.86, "Mg": 1.66, "H": -0.84}, "mean_basin_volumes_Å3": {"Na": 9.1, "Mg": 5.8, "H": 13.3}}, "ground_state": {"method": "r²SCAN", "program": "our DFT code", "energy_above_hull_meV_per_atom": 0, "magnetic_order": "none"}, "run_times": {"this_property": ["Our DFT code, r²SCAN single point with Bader charges (20 atoms, 200 k-points): 14 s on 4 vCPUs (AMD EPYC)."]}}